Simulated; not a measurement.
{"formula": "SrCaZnBi2", "space_group": "Cmc2_1", "property": "infrared spectrum", "method": {"name": "r²SCAN+rVV10, from the harmonic vibrations at Γ and the Born charges, with the response to a field in r²SCAN", "program": "dft", "known_error": "In our tests of r²SCAN on 200 measured infrared and Raman lines of 41 crystals, half of the frequencies were within 1.6% and nine in ten within 7%, soft ones worst, but no intensity was compared with a measurement."}, "notes": ["By symmetry, the optical modes are 5A2, seen in Raman spectra alone; and 9A1 + 4B1 + 9B2, seen in both Raman and infrared spectra.", "Only a few kinds of bond are examined in naming a mode's motion, so it may also stretch others.", "The lines are at their harmonic, transverse frequencies. Stability away from Γ wasn't calculated. Intensities are areas, averaged over directions and for a mole of the formula as it's written. A relative one has the largest as 100, and is null where symmetry forbids the line. Brackets give the direction of the field that is absorbed. Only the main shares of the kinetic energy are given.", "The remaining notes are on the crystal's structure and ground state.", "Without spin–orbit coupling, the gap in r²SCAN+rVV10 of a compound of Pb, Bi or Po can be far wider than the real one, as it is in PbTe and Bi₂Te₃.", "With spin–orbit coupling a gap in r²SCAN+rVV10 is usually too narrow, so it needn't be nearer the real one than the gap without."], "caution": "Some of these results are doubtful; see the notes after them.", "values": {"infrared_active_lines": 22, "strongest_line_cm-1": null}, "structure": {"cell": {"a": 4.693, "b": 17.901, "c": 7.327}, "sites": [["Sr", "4a", 0, 0.2024, 0], ["Ca", "4a", 0, 0.0142, 0.2841], ["Zn", "4a", 0, 0.4105, 0.124], ["Bi", "4a", 0, 0.1637, 0.5214], ["Bi", "4a", 0, 0.4341, 0.5093]], "relaxed_in": "r²SCAN+rVV10", "starting_structure": "a calculated one, made by putting other elements into a structure from the Materials Project or the Crystallography Open Database and relaxing it with the learned potential PET-OMat"}, "ground_state": {"method": "r²SCAN+rVV10", "program": "dft", "energy_above_hull_meV_per_atom": 0, "magnetic_order": "none"}, "notes_on_the_results": {"notes": ["In r²SCAN+rVV10 the gap is only 0.27 eV, under the 0.3 eV that we ask of an infrared spectrum. So the spectrum's numbers are only as calculated, and none but the number of lines counts as a value.", "The second strongest line, at 119 cm⁻¹, is 88% as strong as the strongest, so a small error could make them change places.", "The Born charges, as means over directions and each element's atoms, are 2.63 for Sr, 1.92 for Ca, 1.72 for Zn and −3.14 for Bi. A line's dipole needn't follow from the mean Born charges, since their principal values run from 2.00 to 3.64 for Sr, from 1.31 to 2.39 for Ca and from 1.37 to 2.19 for Zn.", "Spin–orbit coupling closes the gap in r²SCAN+rVV10, so these values, which leave it out, may be far off."]}, "run_times": {"this_property": ["r²SCAN+rVV10 finite-difference Γ-point phonons with their ground state (10 atoms, 160 k-points): 3.0 min on 16 vCPUs (AMD EPYC).", "r²SCAN DFPT permittivity and Born charges with their ground state (10 atoms, 160 k-points, further k-points of its own for the field's response): 88 s on 16 vCPUs (AMD EPYC).", "Together these used 71 vCPU-minutes."]}}